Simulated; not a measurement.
{"formula": "Tm2Ru2O7", "space_group": "Fd-3m", "property": "band gap", "method": {"name": "HSE06, without phonons or spin–orbit coupling", "program": "our DFT code", "known_error": "In our one test on a magnet of a 4d or 5d metal HSE06's gap was about 2 eV wider than the measured one, and in 44 magnetic insulators of 3d metals it missed by 0.7 eV on average."}, "notes": ["Whether the gap is direct is judged in the zone of the magnetic cell, which is twice as large as the crystal's primitive cell and folds its bands.", "Real 4f levels can lie within the gap, and absorb light below it.", "The remaining notes are on the crystal's structure and ground state.", "Tm is calculated as trivalent, with its 4f electrons held in the core, so their moment and levels are left out. Its PAW file is pslibrary's, regenerated with an added f projector that was set by agreement with VASP.", "Tm's empty 4f level may really lie below the conduction band, and narrow the gap.", "r²SCAN can choose the wrong magnetic order, or give one to a crystal that really has none."], "caution": "Some of these results are doubtful; see the notes after them.", "values": {"band_gap_eV": 1.56, "gap_type": "indirect", "least_direct_gap_eV": 1.76}, "structure": {"origin_choice": 2, "cell": {"a": 10.048}, "sites": [["Tm", "16c", 0, 0, 0], ["Ru", "16d", 0.5, 0.5, 0.5], ["O", "8a", 0.125, 0.125, 0.125], ["O", "48f", 0.4109, 0.125, 0.125]], "relaxed_in": "r²SCAN", "starting_structure": "a calculated one from the Materials Project"}, "ground_state": {"method": "r²SCAN", "program": "our DFT code", "energy_above_hull_meV_per_atom": 0, "band_gap_eV": 0.12, "magnetic_order_without_4f_moments": "antiferromagnetic", "kind_of_order_is_decided_in_this_method": false}, "notes_on_the_results": {"notes": ["HSE06 can hold up moments and open a false gap in a compound of a 4d or 5d metal that is really a metal, as many ruthenates and molybdates are.", "The remaining notes are on the crystal's structure and ground state.", "The magnetic order is undecided, since the states that were compared may fill their orbitals differently.", "In its magnetic order, a distortion shifts atoms by up to 0.02 Å, which is averaged out in the structure that is given.", "The ground state leaves out spin–orbit coupling, which is strong on Ru, and can change or remove the moments, and with them the order and any gap."]}, "run_times": {"this_property": ["Our DFT code, HSE06 single point with band energies (44 atoms, 18 k-points, bands at 4 k-points, spin-polarised): 9.9 min on 32 vCPUs (AMD EPYC)."]}}